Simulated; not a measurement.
{"formula": "C7H4Ag2O6S", "space_group": "C2/c", "property": "effective masses", "method": {"name": "r²SCAN+rVV10 without spin–orbit coupling or phonons, as the bare bands' conductivity masses, averaged over each edge's carriers at 300 K", "program": "The DFT code and BoltzTraP2 26.3.1"}, "notes": ["A carrier's mass is the harmonic mean over directions.", "The distance to the next band is the least at one k-point, among the states within 0.1 eV of the edge.", "Values are capped at 50 mₑ. A heavier mass is only rough, and the interpolation's noise can make it far too light.", "Coordinates of k are in the reciprocal axes of the conventional cell.", "The remaining notes are on the crystal's structure and ground state.", "r²SCAN+rVV10 puts Cu's and Ag's filled d levels too high, so such a compound's gap is typically 0.6 to 1.1 eV too narrow, and can close."], "caution": "Some of these results are doubtful; see the notes after them.", "structure": {"cell": {"a": 19.048, "b": 8.177, "c": 11.267, "beta": 106.7}, "sites": [["Ag", "8f", 0.0151, 0.1424, 0.4053], ["Ag", "8f", 0.0412, 0.4714, 0.1242], ["H", "8f", 0.1186, 0.1487, 0.9515], ["H", "8f", 0.149, 0.2449, 0.2633], ["H", "8f", 0.2366, 0.2925, 0.7971], ["H", "8f", 0.2404, 0.0885, 0.9576], ["C", "8f", 0.1279, 0.4465, 0.4393], ["C", "8f", 0.176, 0.0102, 0.5698], ["C", "8f", 0.1763, 0.1187, 0.6664], ["C", "8f", 0.1974, 0.4206, 0.4053], ["C", "8f", 0.1978, 0.3133, 0.3095], ["C", "8f", 0.2386, 0.2077, 0.7246], ["C", "8f", 0.2393, 0.006, 0.0323], ["O", "8f", 0.0394, 0.2121, 0.6155], ["O", "8f", 0.0687, 0.3991, 0.3589], ["O", "8f", 0.0783, 0.0235, 0.2509], ["O", "8f", 0.1138, 0.0754, 0.0192], ["O", "8f", 0.1188, 0.2497, 0.8252], ["O", "8f", 0.1318, 0.4886, 0.0413], ["S", "8f", 0.098, 0.1413, 0.718]], "relaxed_in": "r²SCAN+rVV10", "starting_structure": "a measured one from the Crystallography Open Database"}, "values": {"electron_mass_mₑ": 3.9, "electron_masses_by_direction_mₑ": {"at 7° from a": 2.6, "along b": 3.2, "at 7° from the normal to the ab plane": 14}, "electron_density_of_states_mass_mₑ": 5.5, "effective_density_of_conduction_states_at_300_K_per_cm3": 3.3e+20, "conduction_bottom_at": "Γ", "distance_to_the_next_conduction_band_eV": 0.0, "hole_mass_mₑ": 5.4, "hole_masses_by_direction_mₑ": {"along c": 1.8, "along b": "over 50", "normal to the bc plane": "over 50"}, "hole_density_of_states_mass_mₑ": 8.6, "effective_density_of_valence_states_at_300_K_per_cm3": 6.4e+20, "valence_top_at": "zone-boundary point k = (1, 0, 0)", "distance_to_the_next_valence_band_eV": 0.08}, "ground_state": {"method": "r²SCAN+rVV10", "program": "dft", "energy_above_hull_meV_per_atom": 236, "magnetic_order": "none"}, "notes_on_the_results": {"notes": ["The valence band comes within 0.02 eV of its top at Γ too.", "Holes, whose edge lies at the zone-boundary point k = (1, 0, 0): 1.82 mₑ along c, 180 along b and 3300 normal to the bc plane, with a harmonic mean of 5.40. Their band comes within 0.02 eV of that edge at Γ, where the gap counts as direct. Their density-of-states mass, with all bands and valleys, is 8.64 mₑ. At the edge's own wavevector, the next band lies 0.22 eV lower. Among the states within 0.1 eV of the edge, that vertical distance falls to about 0.08 eV.", "With spin–orbit coupling the conduction bottom is at a point near k = (0.21, 0, −0.25), so the electrons' masses may differ from these.", "The remaining notes are on the crystal's structure and ground state.", "Its volume ends 5% smaller than in the measured structure from which it began."], "on_the_method": {"known_error": "We have no test on bands as narrow as its electrons' and holes', whose masses depend strongly on the functional, and whose real carriers often hop as small polarons."}}, "run_times": {"this_property": ["r²SCAN+rVV10 single point with band energies, 7 runs (80 atoms, 15 k-points): from 17 s (bands at 12 k-points) to 8.0 min (bands at 320 k-points) on 16 vCPUs, summing to 18 min.", "BoltzTraP2, band interpolation and Boltzmann transport (80 atoms, 14 bands, 433 irreducible k-points): 12 s on 4 vCPUs (Intel Xeon).", "Together these used 4.8 vCPU-hours."]}}